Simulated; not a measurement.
{"formula": "Ge4SbTe5", "space_group": "Immm", "property": "Bader charges", "method": {"name": "r²SCAN+rVV10, with Bader's analysis of the density", "program": "our DFT code", "known_error": "In our tests on over 100 crystals, our DFT code's and VASP's mean charges of an element differed by 0.01 e in the median, and by about 0.3 e at most, in perchlorates, where our DFT code's match a calculation with all the electrons."}, "notes": ["A Bader charge is not an oxidation state: in a salt it's usually smaller, and in an alloy it also counts how the atoms share the space.", "Our own script averages the atoms' charges, and gives any maximum of the density on a bond between two like atoms of a non-metal or metalloid to those atoms.", "Electrons between the atoms, as in an electride, count as an atom's unless the density has a maximum there.", "The values leave out spin–orbit coupling."], "values": {"mean_charges_e": {"Ge": 0.38, "Sb": 0.38, "Te": -0.38}, "mean_basin_volumes_Å3": {"Ge": 20.5, "Sb": 26.5, "Te": 32.3}}, "structure": {"cell": {"a": 4.187, "b": 5.997, "c": 21.494}, "sites": [["Ge", "4i", 0, 0, 0.202], ["Ge", "4i", 0, 0, 0.3975], ["Sb", "2a", 0, 0, 0], ["Te", "2d", 0.5, 0, 0.5], ["Te", "4j", 0.5, 0, 0.1067], ["Te", "4j", 0.5, 0, 0.3016]], "relaxed_in": "r²SCAN+rVV10", "starting_structure": "a calculated one from the Alexandria database"}, "ground_state": {"method": "r²SCAN+rVV10", "program": "our DFT code", "energy_above_hull_meV_per_atom": 96, "magnetic_order": "none"}, "run_times": {"this_property": ["Our DFT code, r²SCAN+rVV10 single point with Bader charges (10 atoms, 336 k-points): 13 s on 16 vCPUs (AMD EPYC)."]}}